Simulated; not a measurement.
{"formula": "Ba2AgAuZn", "space_group": "P2_1/m", "property": "orbital make-up of the electronic states", "method": {"name": "r²SCAN, with Löwdin's projections of the states", "program": "our DFT code", "known_error": "In our tests on 61 crystals, our DFT code and VASP agreed within 0.05 eV on a centre and 1 point on a share nine times in ten, but another choice of orbitals often changes a share by 10 to 60% of itself, and typically moves a centre by 0.1 eV, or by 0.3 for an early metal's d and 0.7 for a metal's p."}, "notes": ["Our DFT code projects the states on free atoms' orbitals, made orthogonal by Löwdin's method, and our own script averages over energy, so counts and shares are approximate.", "A shell's centre is the mean energy of the middle 80% of its filled states, over all its element's atoms, and its marks are the means around their 10% and 90% points. Its count includes its share of the bonds, so a formally empty shell has one too.", "In our tests against measurement (in arXiv:1505.05245 and arXiv:2007.11150), r²SCAN put the d states of Zn and Cd 1.6 to 3.2 eV too high.", "Energies are from the Fermi level, and states are counted down to −12 eV, or −17 for Ba 5p and Zn 3d. A shell may have gaps between its marks, so its centre is a mean and needn't be a level. Weight in a distant band can pull a mark far out, and the centre too.", "Densities of states are of both spins, and are converged to about 5%, except beside narrow peaks and in dips. Those at the Fermi level are averaged over about 0.1 eV, so beside a steep edge they take in its tail.", "The rest of the states lies in shells that aren't named, such as most elements' outer s, or in no orbital, as between the atoms. Most metals' empty p shells aren't projected on, so their neighbours' counts and shares take in part of that weight.", "The empty d shell of Ba is projected on for the shares, and not for the counts.", "The d shell of Ba is wide enough to take in part of the neighbours' states, so its weight at the Fermi level can be too high.", "These states are calculated without spin–orbit coupling, which would split Au 5d and Ba 5p."], "values": {"filled_shells": {"Ba 5p": {"electrons_per_atom": 6.0, "centre_eV": -14.35, "lower_mark_eV": -14.6, "upper_mark_eV": -14.2}, "Ag 4d": {"electrons_per_atom": 9.9, "centre_eV": -4.92, "lower_mark_eV": -5.4, "upper_mark_eV": -4.6}, "Au 5d": {"electrons_per_atom": 9.8, "centre_eV": -4.77, "lower_mark_eV": -5.6, "upper_mark_eV": -3.9}, "Zn 3d": {"electrons_per_atom": 10.0, "centre_eV": -7.47, "lower_mark_eV": -7.5, "upper_mark_eV": -7.3}}, "states_at_the_fermi_level_per_eV_per_atom": 0.56, "mean_states_per_eV_per_atom_in_ranges_from_the_fermi_level": {"−1.5 to 0 eV": 0.4, "−0.3 to 0 eV": 0.52, "0 to 0.3 eV": 0.8, "0 to 1.5 eV": 0.86}, "shares_at_the_fermi_level_percent": {"Ba 5d": 58, "Au 5d": 1, "Ag 4d": 1, "the rest": 39}, "states_at_the_fermi_level_per_eV_per_atom_of_its_element": {"Ba 5d": 0.81, "Ag 4d": 0.029, "Au 5d": 0.033, "Zn 3d": 0.004}}, "structure": {"cell": {"a": 8.258, "b": 4.792, "c": 8.716, "beta": 112.7}, "sites": [["Ba", "2e", 0.0741, 0.25, 0.2141], ["Ba", "2e", 0.6274, 0.25, 0.3228], ["Ag", "2e", 0.6498, 0.25, 0.9228], ["Au", "2e", 0.0724, 0.25, 0.6068], ["Zn", "2e", 0.2962, 0.25, 0.9292]], "relaxed_in": "r²SCAN", "starting_structure": "a calculated one from the Alexandria database"}, "ground_state": {"method": "r²SCAN", "program": "our DFT code", "energy_above_hull_meV_per_atom": 42, "magnetic_order": "none"}, "notes_on_the_results": {"notes": ["Within 1.5 eV of the Fermi level the density of states, per eV and atom and averaged over about 0.1 eV, is highest (1.09) at +1.45 eV. Within 1.5 eV of the Fermi level it is lowest (0.22) at the lower end of that range."]}, "run_times": {"this_property": ["Our DFT code, r²SCAN single point with density of states, 2 runs (10 atoms, 200 k-points, 1,008-point k-mesh for the density of states): 52 to 79 s each on 16 vCPUs (AMD EPYC).", "Of these, the runs added for the analysis of the shells (methods run: r²SCAN) used 14 vCPU-minutes.", "Of these, the runs added for the analysis of the Fermi level (methods run: r²SCAN) used 21 vCPU-minutes.", "A calculation may also rest on runs that weren't added for it."]}}